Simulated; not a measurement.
{"material": "amorphous SiO₂/largely crystalline HfO₂ with an oxide layer of Li, at 3.6×10¹⁴ cations/cm²", "family": "thinner and thicker dipole layers between amorphous silica and largely crystalline hafnia", "design": {"dopant": "Li", "codopant": null, "share": 50, "cations": 4}, "added_cations_1e14_per_cm2": {"Li": 3.63}, "method": "Learned potentials made this structure. NEP89 quenched the two films, and PET-MAD relaxed them, and then, with every mass set to 25 u, melted the middle of the stack at 5000 K, held it at 3200 K for 4.5 ps, cooled it to 1400 K in 9 ps and then to 100 K, and relaxed it. r²SCAN at 500 eV (PAW, Γ point, dipole correction) then relaxed it for up to 12 steps, towards 0.12 eV/Å. Atoms tagged 0 stayed where the potentials put them, and those tagged 2 moved as one body. The undoped stacks' and crystalline oxides' values were calculated beforehand in the DFT code, with the same PAW files. A threshold shift is the vacuum step of a blank, which is the same stack with a layer of HfO₂, less this stack's. The blank's layer has as many cations as this one. What HSE06 adds to the blank is taken from a blank with eight. No cell was tested for whether bonds still join the silica to the hafnia.", "check_against_measurements": "At this dose the method failed its check. With La, Al and Y, mean shifts from the blank were 0.165 V off, where predicting no shift gives 0.166, though the three came out in the measured order. From the stack with no layer, which wasn't the check's zero, they were 0.05 V off. The measured values were interpolated or scaled from other doses, and the other elements and quantities are unchecked at this one. No measured shift was compared for Li.", "limits": "There is no silicon channel, gate metal or fixed charge, and the layer was put at the interface by hand. The potentials have no explicit long-range electrostatics. PET-MAD's energies favour large dipoles more than r²SCAN's do, so it probably exaggerates differences between layers. The slab's free faces can set its gap. The melt's height is fixed by an assumed volume for each oxide, which the added thickness mostly repeats.", "note": "This is one small glass. Its step scatters from glass to glass by 0.6 to 1.2 V, depending on the layer, so only the mean of many is a prediction. A state's shares are as the DFT code divides it among the atoms, and another division would give other shares.", "zero_of_the_shifts": "The blank only adds HfO₂ to HfO₂, which should shift nothing, yet its vacuum step lies 0.21 ± 0.05 V from that of the stack with no layer, for an unknown cause. So the zero of these shifts is unsure by about that much, and those from the blank were mostly more negative than the measured ones.", "threshold_shift_of_all_cells_V": {"mean": -0.721, "standard_error": 0.085, "cells": 127, "mean_from_the_stack_with_no_layer": -0.509}, "r2SCAN": {"vacuum_step_hafnia_less_silica_eV": -1.105, "slab_gap_eV": 4.176, "highest_filled_state_shares": {"Si": 0.02, "O": 0.94, "Hf": 0.03, "Li": 0.01}, "lowest_empty_state_shares": {"Si": 0.49, "O": 0.48, "Hf": 0.01, "Li": 0.02}, "threshold_shift_V": 0.037, "largest_force_left_eV_per_angstrom": 0.113, "dopants": {"Li": {"effective_coordination_number": 3.82, "oxygen_bond_angstrom": 2.007, "share_of_its_oxygens_on_Si": 0.75, "share_of_its_oxygens_on_Hf": 0.69}}, "Si_O_Si_bridges": 42, "oxygens_on_one_Si": 13, "O_O_bonds": 0}, "structure_from_the_learned_potentials": {"cell_angstrom": [10.5, 10.5, 27.0], "elements": "Si Si Si O O Si O Si O O O O O Si O Si O Si O O O Si O O Si O O O O O Si Si Si O Si Si O Si O O O O Si O Si O O O O O Si Si O O O Si Si O O O Si O O Si O O O O O O O O Hf O O O Hf O O O O O O O O O O O Hf Hf O O O O Hf O Hf Hf Hf Hf Hf O O O O Hf O Hf O Hf Hf O O O O Hf O O Hf O Hf Hf Hf O O Hf Hf O Hf Hf O O O O Hf O O O O O O O O O Li Li Li O O Li", "tags": "100000100111101010100010000011111100110000011010001111111110111101101000122212212212222111111221112121211212122211211122211221112212212111221221111111", "positions_angstrom": [[4.586, 5.864, 11.766], [4.351, 6.326, 8.84], [2.448, 8.462, 7.991], [2.838, 4.144, 6.151], [7.627, 9.33, 5.293], [5.653, 1.527, 7.741], [5.029, 0.826, 9.091], [7.677, 0.293, 5.988], [6.146, 0.677, 6.421], [0.297, 3.717, 12.543], [7.521, 6.215, 13.318], [3.924, 6.378, 10.371], [4.993, 7.185, 12.608], [7.079, 5.138, 6.094], [8.779, 9.757, 12.055], [1.261, 4.443, 6.401], [2.01, 4.152, 10.771], [0.442, 7.311, 6.342], [1.802, 0.898, 12.882], [1.574, 8.473, 6.608], [0.241, 3.421, 5.6], [9.214, 2.897, 5.916], [8.494, 4.469, 11.68], [8.537, 1.519, 5.257], [8.112, 7.9, 5.924], [5.745, 7.101, 8.682], [7.882, 7.853, 7.544], [10.353, 6.924, 7.793], [10.135, 3.415, 9.977], [0.459, 0.035, 10.91], [10.325, 7.22, 9.317], [9.412, 0.448, 11.136], [7.172, 4.848, 12.544], [1.187, 8.284, 9.241], [7.291, 6.694, 8.534], [4.309, 4.074, 6.83], [8.219, 8.614, 14.559], [5.563, 0.234, 14.445], [3.362, 9.729, 8.339], [4.557, 2.524, 7.142], [8.149, 4.062, 5.532], [8.451, 0.153, 7.406], [8.473, 1.536, 8.274], [0.35, 5.95, 10.188], [3.616, 0.239, 9.595], [7.405, 5.312, 7.685], [2.507, 1.367, 10.034], [3.285, 7.091, 7.906], [7.002, 2.208, 8.344], [9.685, 7.836, 5.489], [9.326, 9.451, 13.609], [9.64, 3.349, 11.51], [8.601, 6.992, 9.665], [3.6, 4.91, 12.533], [9.21, 1.854, 11.966], [6.954, 2.806, 14.932], [1.953, 0.477, 11.355], [8.809, 0.871, 9.714], [2.328, 3.334, 13.772], [4.376, 4.826, 8.264], [2.001, 4.37, 12.507], [5.991, 5.077, 11.458], [4.28, 1.126, 14.173], [0.868, 4.448, 9.661], [0.984, 4.418, 8.021], [3.283, 9.928, 11.047], [1.344, 5.869, 12.94], [9.368, 2.627, 7.514], [6.856, 1.205, 14.585], [7.318, 6.586, 5.359], [1.026, 5.926, 5.763], [5.529, 4.662, 5.904], [1.524, 7.227, 14.325], [3.815, 6.468, 19.92], [6.302, 1.222, 21.679], [3.815, 9.968, 19.922], [4.586, 3.105, 17.452], [6.344, 6.469, 19.723], [1.097, 6.464, 19.744], [5.246, 4.919, 18.072], [6.301, 4.72, 21.677], [3.503, 1.214, 21.74], [5.068, 1.246, 18.109], [8.742, 8.216, 21.743], [1.057, 4.715, 21.7], [6.302, 8.225, 21.673], [9.072, 2.961, 19.928], [8.415, 2.97, 15.612], [6.363, 10.123, 17.659], [1.068, 9.75, 17.637], [5.017, 8.287, 18.022], [10.458, 4.644, 17.904], [3.065, 8.486, 14.249], [6.344, 9.975, 19.719], [2.354, 6.466, 21.323], [5.347, 9.909, 15.87], [9.094, 7.826, 16.477], [1.467, 6.297, 17.569], [10.189, 1.213, 20.223], [9.389, 1.147, 16.103], [7.595, 9.966, 21.307], [0.155, 1.208, 18.01], [1.099, 9.966, 19.742], [2.551, 4.564, 17.801], [2.362, 8.177, 17.832], [2.354, 2.964, 21.323], [5.464, 7.187, 15.679], [10.186, 4.713, 20.226], [7.515, 8.414, 17.584], [7.595, 6.466, 21.31], [2.354, 9.966, 21.324], [9.071, 9.964, 19.926], [10.353, 7.997, 18.123], [2.945, 2.371, 16.622], [6.346, 2.964, 19.72], [1.205, 3.063, 17.572], [0.09, 8.442, 13.556], [9.587, 0.434, 14.207], [7.594, 2.963, 21.309], [3.502, 8.216, 21.739], [4.933, 4.718, 20.204], [3.668, 8.47, 16.232], [6.264, 6.632, 17.525], [1.099, 2.96, 19.741], [3.817, 2.967, 19.924], [6.355, 7.701, 13.99], [2.473, 1.655, 14.716], [10.059, 9.68, 16.329], [4.932, 8.219, 20.201], [4.934, 1.218, 20.203], [5.794, 9.563, 13.363], [1.058, 8.217, 21.7], [8.741, 4.713, 21.741], [0.206, 6.669, 15.874], [10.188, 8.216, 20.225], [7.96, 6.109, 16.633], [7.858, 0.746, 17.28], [0.571, 2.291, 15.706], [1.058, 1.217, 21.7], [8.744, 1.212, 21.742], [2.711, 6.633, 15.945], [9.072, 6.465, 19.931], [3.501, 4.717, 21.738], [5.738, 3.21, 15.91], [10.485, 2.008, 13.51], [8.962, 4.556, 16.596], [4.037, 8.92, 12.611], [2.416, 10.202, 16.23], [6.832, 3.65, 13.559], [10.071, 5.988, 12.127]]}, "structure_after_r2SCAN": {"cell_angstrom": [10.5, 10.5, 27.0], "elements": "Si Si Si O O Si O Si O O O O O Si O Si O Si O O O Si O O Si O O O O O Si Si Si O Si Si O Si O O O O Si O Si O O O O O Si Si O O O Si Si O O O Si O O Si O O O O O O O O Hf O O O Hf O O O O O O O O O O O Hf Hf O O O O Hf O Hf Hf Hf Hf Hf O O O O Hf O Hf O Hf Hf O O O O Hf O O Hf O Hf Hf Hf O O Hf Hf O Hf Hf O O O O Hf O O O O O O O O O Li Li Li O O Li", "tags": "100000100111101010100010000011111100110000011010001111111110111101101000122212212212222111111221112121211212122211211122211221112212212111221221111111", "positions_angstrom": [[4.679, 5.998, 11.711], [4.351, 6.326, 8.84], [2.448, 8.462, 7.991], [2.838, 4.144, 6.151], [7.627, 9.33, 5.293], [5.653, 1.527, 7.741], [5.065, 0.802, 9.081], [7.677, 0.293, 5.988], [6.146, 0.677, 6.421], [0.279, 4.036, 12.48], [7.726, 6.396, 13.058], [3.906, 6.47, 10.362], [5.11, 7.309, 12.555], [7.079, 5.138, 6.094], [8.865, 9.873, 12.04], [1.261, 4.443, 6.401], [2.131, 4.236, 10.736], [0.442, 7.311, 6.342], [1.87, 1.014, 12.826], [1.574, 8.473, 6.608], [0.241, 3.421, 5.6], [9.214, 2.897, 5.916], [8.489, 4.49, 11.406], [8.537, 1.519, 5.257], [8.112, 7.9, 5.924], [5.745, 7.101, 8.682], [7.882, 7.853, 7.544], [10.353, 6.924, 7.793], [10.307, 3.358, 9.96], [0.522, 0.111, 10.854], [10.323, 7.218, 9.316], [9.493, 0.558, 11.119], [7.279, 5.026, 12.323], [1.187, 8.284, 9.24], [7.291, 6.694, 8.534], [4.309, 4.074, 6.83], [8.409, 8.788, 14.492], [5.735, 0.441, 14.262], [3.362, 9.729, 8.339], [4.557, 2.524, 7.142], [8.149, 4.062, 5.532], [8.451, 0.153, 7.406], [8.473, 1.536, 8.274], [0.369, 5.947, 10.173], [3.636, 0.257, 9.567], [7.405, 5.312, 7.685], [2.558, 1.419, 9.976], [3.285, 7.091, 7.906], [7.002, 2.208, 8.344], [9.685, 7.836, 5.489], [9.502, 9.642, 13.556], [9.706, 3.452, 11.444], [8.608, 7.002, 9.657], [3.785, 4.976, 12.502], [9.352, 1.962, 11.953], [7.114, 3.027, 14.745], [2.006, 0.556, 11.314], [8.816, 0.927, 9.723], [2.353, 3.426, 13.627], [4.376, 4.826, 8.264], [2.161, 4.528, 12.427], [6.078, 5.28, 11.266], [4.427, 1.294, 13.96], [0.947, 4.474, 9.65], [0.984, 4.418, 8.021], [3.315, 9.983, 11.026], [1.576, 6.051, 12.855], [9.368, 2.627, 7.514], [7.006, 1.438, 14.352], [7.318, 6.586, 5.359], [1.026, 5.926, 5.763], [5.529, 4.662, 5.904], [1.728, 7.448, 14.207], [4.052, 6.754, 19.773], [6.539, 1.508, 21.532], [4.052, 10.253, 19.774], [4.778, 3.385, 17.312], [6.581, 6.754, 19.575], [1.334, 6.75, 19.596], [5.475, 5.194, 17.915], [6.538, 5.005, 21.529], [3.74, 1.5, 21.592], [5.266, 1.519, 17.966], [8.979, 8.502, 21.595], [1.294, 5.0, 21.552], [6.539, 8.51, 21.525], [9.308, 3.247, 19.78], [8.596, 3.202, 15.374], [6.549, 10.395, 17.509], [1.274, 10.03, 17.497], [5.227, 8.558, 17.87], [10.688, 4.923, 17.748], [3.234, 8.744, 14.13], [6.581, 10.261, 19.571], [2.591, 6.751, 21.175], [5.529, 10.184, 15.721], [9.308, 8.077, 16.38], [1.698, 6.558, 17.434], [10.426, 1.499, 20.075], [9.573, 1.412, 15.979], [7.832, 10.252, 21.16], [0.358, 1.482, 17.883], [1.335, 10.252, 19.594], [2.78, 4.828, 17.659], [2.578, 8.466, 17.663], [2.59, 3.25, 21.175], [5.688, 7.444, 15.529], [10.423, 4.999, 20.078], [7.726, 8.683, 17.454], [7.832, 6.752, 21.162], [2.59, 10.251, 21.176], [9.308, 10.25, 19.778], [10.587, 8.266, 17.992], [3.147, 2.644, 16.462], [6.583, 3.25, 19.572], [1.413, 3.334, 17.424], [0.291, 8.674, 13.492], [9.744, 0.638, 14.122], [7.831, 3.248, 21.161], [3.739, 8.501, 21.592], [5.17, 5.004, 20.056], [3.882, 8.721, 16.082], [6.49, 6.902, 17.386], [1.336, 3.245, 19.593], [4.054, 3.252, 19.776], [6.575, 7.868, 13.823], [2.652, 1.771, 14.628], [10.247, 9.946, 16.227], [5.169, 8.505, 20.054], [5.171, 1.503, 20.055], [5.979, 9.72, 13.23], [1.295, 8.502, 21.552], [8.978, 4.998, 21.593], [0.423, 6.911, 15.756], [10.424, 8.501, 20.077], [8.175, 6.36, 16.494], [8.025, 1.034, 17.127], [0.745, 2.541, 15.595], [1.295, 1.503, 21.552], [8.981, 1.498, 21.594], [2.943, 6.876, 15.813], [9.309, 6.751, 19.783], [3.738, 5.003, 21.59], [5.939, 3.406, 15.779], [10.72, 2.286, 13.461], [9.218, 4.835, 16.329], [4.205, 9.071, 12.52], [2.605, 10.502, 16.073], [6.898, 3.906, 13.408], [10.249, 5.933, 12.181]]}, "run_times": ["melt and quench of 2 cells with the learned potential PET-MAD, 64 runs (150 atoms): 2,123 to 4,184 s each on 4 vCPUs (AMD EPYC, Intel Xeon).", "r²SCAN relaxation, 127 runs (150 atoms): 63 to 584 s each on 16 vCPUs (AMD EPYC, Intel Xeon).", "HSE06 single point, 4 runs (150 atoms): 293 to 664 s each on 16 vCPUs (AMD EPYC)."]}